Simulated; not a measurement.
{"formula": "CdInAsS", "space_group": "R3m", "property": "Seebeck coefficient against doping and temperature", "of": {"carriers": "electrons"}, "method": {"name": "Boltzmann equation at a constant relaxation time, on HSE06's bands with spin–orbit coupling, as our own script fitted them to its levels and r²SCAN's", "program": "The DFT code and BoltzTraP2 26.3.1", "known_error": "In our tests on 16 doped crystals with gaps under 1 eV in r²SCAN, it missed 66 measured coefficients by 20 μV/K in the median, and nine in ten by under 70."}, "notes": ["BoltzTraP2 interpolated the bands from 151 k-points that symmetry leaves distinct, and misses further points near the edges by about 1 meV.", "Each mass is that of one parabolic band with as many electrons and the same conductivity or Seebeck coefficient.", "The values without an axis are for grains of all orientations side by side.", "While one sign of carrier conducts, the coefficient depends on how the relaxation time changes with energy, and not on its length. The second set of values has scattering in proportion to the density of states, which in doped crystals missed measurements by more, nearly always falling short, and sometimes had the wrong sign.", "The highest power factor is sought among the dopings of 10¹⁷ to 10²¹ per cm³ that give the coefficient the carriers' own sign, and leave the Fermi level within 0.5 eV of the gap.", "Doping only moves the Fermi level in the static crystal's bands, which is crude at 10²¹ per cm³. Phonon drag and polarons are left out, and whether the crystal can be so doped or so heated isn't calculated."], "caution": "Some of these results are doubtful; see the notes after them.", "structure": {"cell": {"a": 4.232, "c": 20.628}, "sites": [["Cd", "3a", 0, 0, 0], ["In", "3a", 0, 0, 0.4981], ["As", "3a", 0, 0, 0.8733], ["S", "3a", 0, 0, 0.3753]], "relaxed_in": "r²SCAN+rVV10", "starting_structure": "a calculated one, made by putting other elements into a structure from the Materials Project or the Crystallography Open Database and relaxing it with the learned potential PET-OMat"}, "values": {"net_doping_per_cm3": [1e+18, 1e+19, 1e+20, 1e+21], "seebeck_coefficient_microvolt_per_K": {"300 K": [-184, -59, null, null], "600 K": [-273, -112, null, null], "900 K": [-330, -157, null, null]}, "seebeck_coefficient_with_scattering_by_density_of_states_microvolt_per_K": {"300 K": [-134, -25, null, null], "600 K": [-212, -58, null, null], "900 K": [-263, -92, null, null]}, "seebeck_coefficient_by_axis_microvolt_per_K": {"a": {"300 K": [-183, -57, null, null], "600 K": [-271, -110, null, null], "900 K": [-326, -155, null, null]}, "c": {"300 K": [-187, -62, null, null], "600 K": [-278, -118, null, null], "900 K": [-338, -164, null, null]}}, "conductivity_over_relaxation_time_1e18_per_ohm_m_s": {"300 K": [0.31, 2.5, null, null], "600 K": [0.27, 2.3, null, null], "900 K": [0.25, 2.2, null, null]}, "conductivity_over_relaxation_time_by_axis_1e18_per_ohm_m_s": {"a": {"300 K": [0.33, 2.6, null, null], "600 K": [0.29, 2.5, null, null], "900 K": [0.26, 2.3, null, null]}, "c": {"300 K": [0.26, 2.2, null, null], "600 K": [0.24, 2.1, null, null], "900 K": [0.22, 2.0, null, null]}}, "undoped_seebeck_coefficient_microvolt_per_K": {"600 K": -414, "900 K": -298}, "undoped_seebeck_coefficient_with_scattering_by_density_of_states_microvolt_per_K": {"600 K": -669, "900 K": -450}, "undoped_seebeck_coefficient_by_axis_microvolt_per_K": {"a": {"600 K": -320, "900 K": -229}, "c": {"600 K": -719, "900 K": -510}}, "undoped_conductivity_over_relaxation_time_1e18_per_ohm_m_s": {"600 K": 0.0011, "900 K": 0.027}, "undoped_conductivity_over_relaxation_time_by_axis_1e18_per_ohm_m_s": {"a": {"600 K": 0.0012, "900 K": 0.031}, "c": {"600 K": 0.00076, "900 K": 0.02}}, "undoped_carriers_of_each_sign_per_cm3": {"600 K": 3100000000000000.0, "900 K": 9e+16}, "fermi_level_above_the_conduction_band_bottom_eV": {"300 K": [0.03, 0.17, null, null], "600 K": [-0.03, 0.16, null, null], "900 K": [-0.1, 0.13, null, null]}, "conductivity_mass_in_electron_masses": {"300 K": [0.092, 0.11, null, null], "600 K": [0.1, 0.12, null, null], "900 K": [0.12, 0.13, null, null]}, "seebeck_mass_in_electron_masses": {"300 K": [0.084, 0.093, null, null], "600 K": [0.089, 0.096, null, null], "900 K": [0.095, 0.1, null, null]}, "highest_power_factor_over_relaxation_time_1e10_W_per_m_K2_s": {"300 K": 1.1, "600 K": 3.0, "900 K": 5.5}, "doping_at_that_power_factor_per_cm3": {"300 K": 2e+18, "600 K": 7e+18, "900 K": 2e+19}, "seebeck_coefficient_at_that_power_factor_microvolt_per_K": {"300 K": -134, "600 K": -134, "900 K": -130}, "gap_of_these_bands_eV": 0.8}, "ground_state": {"method": "r²SCAN+rVV10", "program": "dft", "energy_above_hull_meV_per_atom": 20, "magnetic_order": "none"}, "notes_on_the_results": {"notes": ["The bands are r²SCAN's, corrected by a fit to HSE06's own levels at 58 k-points. Near the edges the fit misses a point that is left out of it by about 1 meV, on average.", "The bands have a gap of 0.80 eV, against a gap of 0.47 eV in r²SCAN with spin–orbit coupling.", "Within 0.3 eV of their bottom, the conduction bands have minima at Γ (one valley).", "The undoped values hang on the gap, and the coefficient above all on the assumption that electrons and holes have the same relaxation time. At 600 and 900 K they hold only for a perfect crystal, since a real one's defects can outnumber so few carriers. At 300 K the gap is too wide for the sums to give them.", "A null Seebeck coefficient at one doping is where the Fermi level would lie over 0.5 eV beyond the gap, which wasn't calculated.", "The remaining notes are on the crystal's structure and ground state.", "At its size, the gap in r²SCAN+rVV10 is typically 20 to 40% too narrow, by our tests, and can be under half the real one."]}, "run_times": {"this_property": ["r²SCAN single point, 2 runs (4 atoms): 3 s (108 k-points) and 4 s (392 k-points) on 4 vCPUs.", "r²SCAN single point with band energies, 4 runs (4 atoms, 242 k-points): from 5 s (bands at 19 k-points) to 9 s (bands at 150 k-points) on 4 vCPUs (Intel Xeon), summing to 28 s.", "r²SCAN+SOC single point with band energies, 6 runs (4 atoms, 196 k-points): from 22 s (bands at 10 k-points) to 38 s (bands at 23 k-points) on 4 vCPUs, summing to 3.3 min.", "Gaussian-process model of a hybrid's correction to the bands, 3 runs: 1 s each on 4 vCPUs (AMD EPYC), summing to 3 s.", "HSE06+SOC single point with band energies, 2 runs (4 atoms, 64 k-points, light settings): 68 s (bands at 20 k-points) and 87 s (bands at 28 k-points) on 16 vCPUs (AMD EPYC).", "BoltzTraP2, band interpolation and Boltzmann transport (4 atoms, 8 bands, 151 irreducible k-points): 11 s on 4 vCPUs (AMD EPYC).", "BoltzTraP2, band interpolation and search for valleys (4 atoms, 8 bands, 151 irreducible k-points): 13 s on 4 vCPUs (AMD EPYC).", "Together these used 59 vCPU-minutes."]}}